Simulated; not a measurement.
{"formula": "KNaI2", "space_group": "R-3m", "property": "electric field gradients and quadrupole couplings", "method": {"name": "r²SCAN+rVV10", "program": "dft", "known_error": "In our tests on 74 crystals, 83 quadrupole couplings of various elements lay typically 10% from the measured ones, and within 25% four times in five, though small ones can be far off."}, "notes": ["The gradients are for atoms at rest. Vzz is the tensor's principal value of largest size. A coupling is the size of eQVzz/h, for the isotope's tabulated quadrupole moment Q (Stone, IAEA, INDC(NDS)-0833, 2021).", "Spin–orbit coupling is left out, which can move the gradients at and beside I. In our tests it moved some heavy elements' by next to nothing, and Bi's in Bi₂Se₃ by over half.", "The remaining notes are on the crystal's structure and ground state.", "The gap of a halide in r²SCAN+rVV10 is typically 25 to 35% too narrow, by our tests.", "With spin–orbit coupling a gap in r²SCAN+rVV10 is usually too narrow, so it needn't be nearer the real one than the gap without."], "structure": {"cell": {"a": 4.712, "c": 23.468}, "sites": [["K", "3a", 0, 0, 0], ["Na", "3b", 0, 0, 0.5], ["I", "6c", 0, 0, 0.2419]], "relaxed_in": "r²SCAN+rVV10", "starting_structure": "a calculated one from the Alexandria database"}, "values": {"sites": {"K": {"Vzz_1e21_V_per_m2": -0.48, "asymmetry": 0.0, "isotope": "39K", "quadrupole_coupling_size_MHz": 0.704, "highest_NQR_line_MHz": 0.352}, "Na": {"Vzz_1e21_V_per_m2": 0.109, "asymmetry": 0.0, "isotope": "23Na", "quadrupole_coupling_size_MHz": 0.275, "highest_NQR_line_MHz": 0.137}, "I": {"Vzz_1e21_V_per_m2": -0.22, "asymmetry": 0.0, "Vzz_axis": "along c", "isotope": "127I", "quadrupole_coupling_size_MHz": 3.64, "highest_NQR_line_MHz": 1.09}}}, "ground_state": {"method": "r²SCAN+rVV10", "program": "dft", "energy_above_hull_meV_per_atom": 9, "magnetic_order": "none"}, "notes_on_the_results": {"notes": ["By Löwdin's projections, I's p orbital along the axis of Vzz holds 1.91 electrons, and the two across it 1.91 each on average. These counts move charge from anions to cations, so they compare only between sites with like neighbours, and to about 0.03 electron. In our tests an imbalance of under 0.2 electron followed the gradient poorly."]}, "run_times": {"this_property": ["r²SCAN+rVV10 single point with electric field gradients (4 atoms, 256 k-points): 10 s on 4 vCPUs (Intel Xeon).", "r²SCAN+rVV10 single point (4 atoms, 256 k-points): 15 s on 4 vCPUs (Intel Xeon).", "Together these used 1.7 vCPU-minutes."]}}